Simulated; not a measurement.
{"formula": "La5AgS8", "space_group": "I-4", "property": "spin–orbit splittings at the band edges", "method": {"name": "r²SCAN with spin–orbit coupling", "program": "dft", "known_error": "In our tests on 11 semiconductors with no atom heavier than tellurium, r²SCAN's split-off energies were typically 5% under the measured ones (in Carrier and Wei, arXiv:cond-mat/0403409), while its gaps are usually too narrow, and its spin splittings have had only one test against measurement (Sakano et al., arXiv:1205.3005)."}, "notes": ["The bands, and so the gap, were made self-consistent with spin–orbit coupling, with no atom moved.", "Coordinates of k are in the reciprocal axes of the conventional cell.", "The remaining notes are on the crystal's structure and ground state.", "r²SCAN puts Cu's and Ag's filled d levels too high, so such a compound's gap is typically 0.6 to 1.1 eV too narrow, and can close."], "values": {"r²SCAN_gap_without_the_coupling_eV": 1.86, "r²SCAN_gap_with_the_coupling_eV": 1.86, "valence_top_at": "zone-boundary point k = (0.5, 0.5, 0)", "conduction_bottom_at": "Γ", "valence_spin_splitting_meV": 0, "valence_spin_splitting_coefficient_α_eV_Å": "under 0.05", "conduction_spin_splitting_meV": 0, "conduction_spin_splitting_coefficient_α_eV_Å": "under 0.05"}, "structure": {"cell": {"a": 8.705, "c": 8.793}, "sites": [["Ag", "2a", 0, 0, 0], ["La", "2c", 0, 0.5, 0.25], ["La", "8g", 0.1331, 0.2508, 0.6322], ["S", "8g", 0.0677, 0.319, 0.9534], ["S", "8g", 0.0773, 0.1829, 0.3165]], "relaxed_in": "r²SCAN", "starting_structure": "a calculated one from the Materials Project"}, "ground_state": {"method": "r²SCAN", "program": "dft", "energy_above_hull_meV_per_atom": 28, "magnetic_order": "none"}, "notes_on_the_results": {"notes": ["Without the coupling, neither edge is a threefold level that lies clear of the other bands, so no split-off energy is given.", "Spins at the valence edge: the band's two branches lie within 1 meV of each other. Near the zone-boundary point k = (0.5, 0.5, 0) they have no splitting that is linear in k, or one with a coefficient under 0.05 eV Å. The fit gives about 0.025, which is too small to be resolved here.", "Spins at the conduction edge: the band's two branches lie within 1 meV of each other. Near Γ they have no splitting that is linear in k, or one with a coefficient under 0.05 eV Å. The fit gives about 0.007, which is too small to be resolved here."]}, "run_times": {"this_property": ["r²SCAN+SOC single point with band energies (14 atoms, 3×3×3 k-mesh, with a search for the band edges over many further k-points): 46 s on 16 vCPUs (AMD EPYC)."]}}